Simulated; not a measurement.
{"formula": "Bi2F7", "space_group": "P2_1/m", "property": "spin–orbit splittings at the band edges", "method": {"name": "r²SCAN with spin–orbit coupling", "program": "dft", "known_error": "In our tests on 11 semiconductors with no atom heavier than tellurium, r²SCAN's split-off energies were typically 5% under the measured ones (in Carrier and Wei, arXiv:cond-mat/0403409), while its gaps are usually too narrow, and its spin splittings have had only one test against measurement (Sakano et al., arXiv:1205.3005)."}, "notes": ["The bands, and so the gap, were made self-consistent with spin–orbit coupling, with no atom moved.", "The crystal has an inversion, which with time reversal keeps every level twofold, so no band's spins are split.", "Coordinates of k are in the reciprocal axes of the conventional cell.", "The remaining notes are on the crystal's structure and ground state.", "The gap of a halide in r²SCAN+rVV10 is typically 25 to 35% too narrow, by our tests."], "caution": "The crystal's structure or ground state is in some doubt; see the notes after the results.", "structure": {"cell": {"a": 4.486, "b": 10.826, "c": 10.792, "beta": 92.42}, "sites": [["Bi", "2e", 0.1141, 0.25, 0.4745], ["Bi", "2e", 0.7021, 0.25, 0.0825], ["Bi", "4f", 0.3116, 0.5626, 0.2228], ["F", "2e", 0.4278, 0.25, 0.9161], ["F", "2e", 0.394, 0.25, 0.6257], ["F", "2e", 0.8393, 0.25, 0.3239], ["F", "2e", 0.9074, 0.25, 0.7786], ["F", "4f", 0.138, 0.0009, 0.7728], ["F", "4f", 0.123, 0.6165, 0.4466], ["F", "4f", 0.2029, 0.5795, 0.0298], ["F", "4f", 0.3542, 0.1152, 0.3992], ["F", "4f", 0.337, 0.131, 0.143]], "relaxed_in": "r²SCAN+rVV10", "starting_structure": "a guess, made by putting other elements into another crystal's structure, and relaxing or resizing it with learned potentials"}, "values": {"r²SCAN_gap_without_the_coupling_eV": 1.95, "r²SCAN_gap_with_the_coupling_eV": 2.04, "valence_top_at": "zone-boundary point k = (0.5, 0, 0)", "conduction_bottom_at": "Γ", "valence_spin_splitting_meV": 0, "valence_spin_splitting_coefficient_α_eV_Å": 0, "conduction_spin_splitting_meV": 0, "conduction_spin_splitting_coefficient_α_eV_Å": 0}, "ground_state": {"method": "r²SCAN+rVV10", "program": "dft", "energy_above_hull_meV_per_atom": 16, "magnetic_order": "none"}, "notes_on_the_results": {"notes": ["Without the coupling, neither edge is a threefold level that lies clear of the other bands, so no split-off energy is given.", "The remaining notes are on the crystal's structure and ground state.", "The crystal's relaxation moved far from the starting structure."]}, "run_times": {"this_property": ["r²SCAN single point (36 atoms, 20 k-points): 24 s on 4 vCPUs (AMD EPYC).", "r²SCAN single point (36 atoms, 84 k-points): 19 s on 16 vCPUs (AMD EPYC).", "r²SCAN single point with band energies, 2 runs (36 atoms, 20 k-points): 12 s (bands at 10 k-points) and 36 s (bands at 75 k-points) on 16 vCPUs (AMD EPYC).", "r²SCAN+SOC single point with band energies (36 atoms, 20 k-points, with a search for the band edges over many further k-points): 46 s on 16 vCPUs (AMD EPYC).", "Together these used 32 vCPU-minutes."]}}